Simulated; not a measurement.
{"formula": "C34H26O4", "space_group": "P-1", "property": "orbital make-up of the electronic states", "method": {"name": "r²SCAN+rVV10, with Löwdin's projections of the states", "program": "our DFT code", "known_error": "In our tests on 61 crystals, our DFT code and VASP agreed within 0.05 eV on a centre and 1 point on a share nine times in ten, but another choice of orbitals often changes a share by 10 to 60% of itself, and typically moves a centre by 0.1 eV, or by 0.3 for an early metal's d and 0.7 for a metal's p."}, "notes": ["Our DFT code projects the states on free atoms' orbitals, made orthogonal by Löwdin's method, and our own script averages over energy, so counts and shares are approximate.", "A shell's centre is the mean energy of the middle 80% of its filled states, over all its element's atoms, and its marks are the means around their 10% and 90% points. Its count includes its share of the bonds, so a formally empty shell has one too.", "What a shell has below the lowest energy that is counted, as in the 2s bands of N, O and F, is left out, so its count can be short.", "Energies are from the valence-band top, and states are counted down to −12 eV. A shell may have gaps between its marks, so its centre is a mean and needn't be a level. Weight in a distant band can pull a mark far out, and the centre too.", "The shares of the highest filled and the lowest empty state are means over any states that are degenerate with them. Those within 0.3 eV can differ, since a flatter band nearby can outweigh that state.", "The rest of the states lies in shells that aren't named, such as most elements' outer s, or in no orbital, as between the atoms."], "caution": "The crystal's structure or ground state is in some doubt; see the notes after the results.", "values": {"filled_shells": {"C 2p": {"electrons_per_atom": 2.8, "centre_eV": -4.67, "lower_mark_eV": -9.2, "upper_mark_eV": -1.1}, "H 1s": {"electrons_per_atom": 0.7, "centre_eV": -5.05, "lower_mark_eV": -9.7, "upper_mark_eV": -2.2}, "O 2p": {"electrons_per_atom": 4.5, "centre_eV": -3.49, "lower_mark_eV": -6.7, "upper_mark_eV": -0.7}}, "shares_within_0.3_eV_of_the_valence_band_top_percent": {"C 2p": 95, "O 2p": 2, "H 1s": 2, "the rest": 1}, "shares_within_0.3_eV_of_the_conduction_band_bottom_percent": {"C 2p": 65, "O 2p": 32, "H 1s": 1, "the rest": 2}, "shares_of_the_highest_filled_state_percent": {"C 2p": 94, "H 1s": 3, "O 2p": 3, "the rest": 1}, "shares_of_the_lowest_empty_state_percent": {"C 2p": 66, "O 2p": 31, "H 1s": 1, "the rest": 2}}, "structure": {"cell": {"a": 5.92, "b": 9.163, "c": 10.882, "alpha": 85.63, "beta": 80.9, "gamma": 88.28}, "sites": [["C", "2i", 0.0088, 0.2183, 0.2934], ["C", "2i", 0.0104, 0.6342, 0.251], ["C", "2i", 0.0539, 0.1827, 0.1597], ["C", "2i", 0.0835, 0.1982, 0.5103], ["C", "2i", 0.0686, 0.6075, 0.1262], ["C", "2i", 0.1184, 0.7065, 0.4494], ["C", "2i", 0.1431, 0.1676, 0.3776], ["C", "2i", 0.1761, 0.6807, 0.317], ["C", "2i", 0.1907, 0.6859, 0.6695], ["C", "2i", 0.2189, 0.053, 0.1386], ["C", "2i", 0.2451, 0.6477, 0.5366], ["C", "2i", 0.2894, 0.6327, 0.0637], ["C", "2i", 0.351, 0.0736, 0.3441], ["C", "2i", 0.3988, 0.7039, 0.2545], ["C", "2i", 0.4248, 0.0718, 0.2037], ["C", "2i", 0.4249, 0.5465, 0.5088], ["C", "2i", 0.4533, 0.6823, 0.1284], ["H", "2i", 0.0605, 0.4336, 0.9218], ["H", "2i", 0.1087, 0.8355, 0.8717], ["H", "2i", 0.123, 0.2812, 0.1042], ["H", "2i", 0.1622, 0.3843, 0.7017], ["H", "2i", 0.1308, 0.9518, 0.1759], ["H", "2i", 0.2723, 0.0435, 0.0385], ["H", "2i", 0.315, 0.9623, 0.3862], ["H", "2i", 0.3324, 0.6149, 0.9653], ["H", "2i", 0.3753, 0.295, 0.9195], ["H", "2i", 0.447, 0.0151, 0.8159], ["H", "2i", 0.4883, 0.1088, 0.3909], ["H", "2i", 0.474, 0.2557, 0.6957], ["H", "2i", 0.5059, 0.1757, 0.1685], ["O", "2i", 0.1971, 0.1421, 0.5872], ["O", "2i", 0.3107, 0.6369, 0.7453]], "relaxed_in": "r²SCAN+rVV10", "starting_structure": "a measured one from the Crystallography Open Database"}, "ground_state": {"method": "r²SCAN+rVV10", "program": "our DFT code", "energy_above_hull_meV_per_atom": 226, "magnetic_order": "none"}, "notes_on_the_results": {"notes": ["The remaining notes are on the crystal's structure and ground state.", "Its volume ends 6% smaller than in the measured structure from which it began. The calculation leaves out thermal and zero-point expansion.", "In our tests on crystals of molecules, so narrow a gap in r²SCAN+rVV10 was typically 25 to 40% narrower than HSE06's, which may itself be too narrow."]}, "run_times": {"this_property": ["Our DFT code, r²SCAN+rVV10 single point with density of states (64 atoms, 45 k-points, 360-point k-mesh for the density of states): 1.9 min on 16 vCPUs (AMD EPYC)."]}}